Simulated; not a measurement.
{"formula": "Zr2V3Fe", "space_group": "R-3m", "property": "magnetocrystalline anisotropy and orbital moments", "method": {"name": "r²SCAN with spin–orbit coupling, in the projected form, by second variation, summed by tetrahedra, without the spins' canting", "program": "dft", "known_error": "On 20 ferromagnetic metals in our tests, given their measured structures and orders, it had the measured easy direction for 16 and the anisotropy constant within a factor of two for 10, but another order can reverse its sign. r²SCAN has no unique form for spins that can tilt. On 60 random magnets with small cells, in the DFT code but with smearing, older PAW data and coarser k-meshes, the spin–orbit part in its multicollinear form, which we trust less, differed from the projected form's by a median of 21%, and had the other sign for 6."}, "notes": ["In the calculated order, spins are opposed in all of the Fe–V pairs at 2.52 Å and in none of the V–V pairs at 2.63 Å. The real crystal's pattern can be another.", "The anisotropy is for 0 K, and includes the dipolar energy. We haven't tested the orbital moments against measurements.", "The remaining notes are on the crystal's structure and ground state.", "r²SCAN puts the magnetic metals Cr, Fe and Co too low in energy beside many of their compounds, so one that has been made can seem unstable, most of all where that element is among its competing phases.", "r²SCAN can give a metal moments that are too large, or that the real one lacks, and can choose the wrong order."], "structure": {"cell": {"a": 5.263, "c": 12.099}, "sites": [["Zr", "6c", 0, 0, 0.3741], ["V", "9d", 0.5, 0, 0.5], ["Fe", "3a", 0, 0, 0]], "relaxed_in": "r²SCAN", "starting_structure": "a calculated one from the Materials Project"}, "values": {"anisotropy_constant_MJ_per_m3": -0.84, "anisotropy_energy_meV_per_magnetic_atom": -0.13, "easy_plane_at_right_angles_to": "c", "direction_is_clear_of_the_k_point_error": true, "spin_magnetisation_T": 0.14, "orbital_moments_μB": {"spins along c": {"Zr": -0.001, "V": -0.013, "Fe": 0.039}, "spins along a": {"Zr": 0.004, "V": -0.023, "Fe": 0.033}}}, "ground_state": {"method": "r²SCAN", "program": "dft", "energy_above_hull_meV_per_atom": 3, "magnetic_order": "ferrimagnetic"}, "notes_on_the_results": {"notes": ["Spin–orbit coupling is added to the collinear state by second variation. In r²SCAN the spin moments within atomic spheres are V 0.73, Fe −1.87 μB. The magnetic atoms are taken to be those of V and Fe.", "The spins lie in the plane at right angles to c. Along c they cost 0.126 meV per magnetic atom more, so K = −0.84 MJ/m³, to within about 0.03 from the k-points and how they are summed.", "In meV per magnetic atom, the energy along a less that along c is made of −0.105 from spin–orbit coupling in second variation with smearing, −0.008 from removing the smearing and −0.012 from the dipolar fields between the atoms (without a sample's shape). Half the change in each element's spin–orbit energy is Zr −0.095, V +0.023, Fe −0.033. That splits what two elements cause together equally between them, and would add up to the first part if second order were exact.", "Orbital moments are means over a site's atoms, projected on orthogonalised (Löwdin) atomic orbitals, in second variation, and positive where parallel to the atom's spin.", "The anisotropy field 2|K|/M would be 15.2 T, but no field, magnetic hardness or energy product is given as a value where μ₀M is under 0.2 T.", "The dipolar part is summed over the spin density of the run without spin–orbit coupling. It leaves out each atom's field on itself, taking an atom to be all the points that lie nearest to it.", "In its projected form, r²SCAN sees the spin density only along the direction that is being tested, so a tilt of the spins away from that direction has no exchange field. Symmetry lets the spins cant when they lie along some of these directions. The projected form leaves out the energy of that canting, which can exceed the whole anisotropy, and reverse its sign.", "The finest k-mesh has 3,456 points. The directions' energies are summed on it by tetrahedra, which have no smearing but converge more slowly with the k-mesh. The density, the spin and orbital moments and the elements' shares have a Gaussian smearing of 0.1 eV. The PAW data and the cutoff, of 561 eV, are the defaults of the DFT code."]}, "run_times": {"this_property": ["r²SCAN single point (6 atoms, 432 k-points, spin-polarised): 12 s on 4 vCPUs (Intel Xeon).", "NumPy and SciPy, dipolar sum over the spin density: 2 s on 4 vCPUs (Intel Xeon).", "r²SCAN single point with force-theorem magnetic anisotropy, continued from the converged state (6 atoms, 432 k-points, 3,456-point k-mesh for the non-self-consistent bands, spin-polarised): 1.8 min on 4 vCPUs (Intel Xeon).", "Together these used 8.1 vCPU-minutes."]}}